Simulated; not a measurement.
{"formula": "Pd2MnSi", "space_group": "Cmcm", "property": "relaxed structure and formation energy", "method": {"name": "r²SCAN", "program": "dft", "known_error": "On magnetic metals in our tests, it missed measured formation enthalpies by 0.08 eV per atom and volumes by 2% on average. Its competing phases and elements may have used any of our builds. Put on one zero, their energies agreed within 0.13 meV per atom in nine of ten, but about one magnetic run in fifty ended in another state."}, "notes": ["A learned potential took the relaxation's first steps, and DFT finished it. No distortion of lower symmetry was looked for, except any that an order of spins or orbitals brings, so the crystal may be unstable against one.", "The hull is built from a list of measured and predicted phases of these elements, in the same method. Most of those were relaxed by a learned potential and then loosely by DFT, which in a few left the potential's cell as it was.", "In our tests the cohesive energies of 22 transition metals missed by 0.4 eV per atom on average, and a compound carries its elements' errors in proportion.", "The states at the Fermi level are averaged over about 0.1 eV.", "r²SCAN can give a metal moments that are too large, or that the real one lacks, and can choose the wrong order."], "values": {"formation_energy_eV_per_atom": -0.571, "energy_above_hull_meV_per_atom": 19, "cohesive_energy_eV_per_atom": 4.6, "band_gap_eV": 0.0, "states_at_fermi_level_per_eV_per_atom": 0.27, "unenhanced_sommerfeld_coefficient_mJ_per_K2_per_mol_of_atoms": 0.63, "density_g_per_cm3": 8.39, "volume_Å3_per_atom": 14.64, "magnetic_order": "ferromagnetic", "kind_of_order_is_decided_in_this_method": true, "net_moment_μB_per_formula_unit": 4.3, "dimensions_of_bonding": 3, "is_polar": false, "nearest_neighbours_Å": {"Pd–Si": 2.43, "Mn–Si": 2.75}, "neighbours": {"Pd": "3 Si (1 at 2.43 and 2 at 2.44 Å), 4 Mn (2 at 2.78 and 2 at 2.85 Å) and 4 Pd (1 at 2.81, 1 at 2.89 and 2 at 2.90 Å)", "Mn": "3 Si (2 at 2.75 and 1 at 2.82 Å), 8 Pd (4 at 2.78 and 4 at 2.85 Å) and 2 Mn at 3.28 Å", "Si": "6 Pd (2 at 2.43 and 4 at 2.44 Å) and 3 Mn (2 at 2.75 and 1 at 2.82 Å)"}, "shortest_distances_of_other_pairs_Å": {"Si–Si": 3.28}, "lowest_mixture_of_other_formulas": [{"formula": "Pd2Si", "space_group": "P-62m", "share_of_atoms": 0.545, "formation_energy_eV_per_atom": -0.683, "structure_is_from": "the Materials Project"}, {"formula": "MnPd", "space_group": "P4/mmm", "share_of_atoms": 0.273, "formation_energy_eV_per_atom": -0.544, "structure_is_from": "the Materials Project"}, {"formula": "Mn5Si3", "space_group": "P6_3/mcm", "share_of_atoms": 0.182, "formation_energy_eV_per_atom": -0.378, "structure_is_from": "the Materials Project"}], "energy_above_that_mixture_meV_per_atom": 19}, "structure": {"cell": {"a": 3.277, "b": 10.059, "c": 7.106}, "sites": [["Pd", "8f", 0, 0.1355, 0.0469], ["Mn", "4c", 0, 0.4639, 0.25], ["Si", "4c", 0, 0.7446, 0.25]], "relaxed_in": "r²SCAN", "before_relaxation": {"source": "a calculated one from the Alexandria database", "space_group": "Cmcm", "cell": {"a": 3.293, "b": 10.029, "c": 7.162}, "sites": [["Pd", "8f", 0, 0.1344, 0.0482], ["Mn", "4c", 0, 0.4613, 0.25], ["Si", "4c", 0, 0.7464, 0.25]]}}, "notes_on_the_results": {"notes": ["The formation energy is relative to fcc Pd (ferromagnetic in r²SCAN, unlike the real metal; the moments lower that metal by about 10 meV per Pd atom), antiferromagnetic δ-Mn (lower in r²SCAN than its usual form) and diamond Si.", "Another structure of this formula, one built by analogy with a form of Pd₂MnSn, in space group Fm-3m, lies 82 meV per atom above the crystal."]}, "run_times": {"relaxation_and_ground_state": ["The learned potential PET-OMat, first guess at the structure, which DFT may not use (8 atoms): 9 s on 4 vCPUs (AMD EPYC).", "r²SCAN single point, 5 runs (8 atoms, spin-polarised): from 16 s (96 k-points) to 37 s (288 k-points, light settings) on 4 vCPUs (Intel Xeon), summing to 2.4 min.", "r²SCAN single point, 13 runs (spin-polarised): from 7 s (16 atoms, 144 k-points, light settings) to 26 s (16 atoms, 400 k-points) on 16 vCPUs, summing to 3.5 min.", "r²SCAN relaxation, 4 runs (spin-polarised): from 15 s (8 atoms, 324 k-points, 6 steps) to 20 s (16 atoms, 400 k-points, 4 steps) on 16 vCPUs, summing to 72 s.", "r²SCAN single point with band energies (8 atoms, 800 k-points, bands at 318 k-points, spin-polarised): 19 s on 16 vCPUs (AMD EPYC).", "Together these used 91 vCPU-minutes."]}}